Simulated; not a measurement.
{"formula": "In2Se3", "space_group": "Imm2", "property": "band gap", "method": {"name": "HSE06, without phonons or spin–orbit coupling, but for the values that name the coupling", "program": "dft", "known_error": "In our tests on 150 semiconductors to which it gave 1 to 4 eV, HSE06 missed the measured gap by 0.3 eV on average, and was up to about 1 eV too narrow in ionic ones."}, "notes": ["Coordinates of k are in the reciprocal axes of the conventional cell."], "caution": "The crystal's structure or ground state is in some doubt; see the notes after the results.", "values": {"band_gap_eV": 1.13, "gap_type": "indirect", "valence_top_at": "zone-boundary point k = (0, 1, 0)", "conduction_bottom_at": "Γ", "least_direct_gap_eV": 1.19, "least_direct_gap_at": "Γ", "band_gap_with_spin_orbit_eV": 1.13}, "measured": ["Measured on In2Se3 (alpha, 3R rhombohedral, R3m): band gap 1.42 eV (single crystal, UV-vis absorption).", "Measured on In2Se3 (α): band gap 1.35 eV.", "Measured on In2Se3 (α): band gap 1.2 eV.", "Measured on In2Se3 (phase not stated): smallest direct gap 1.42 eV (direct)."], "structure": {"cell": {"a": 4.084, "b": 12.31, "c": 5.777}, "sites": [["In", "4d", 0, 0.1584, 0], ["Se", "2a", 0, 0, 0.2767], ["Se", "4d", 0, 0.3473, 0.2102]], "relaxed_in": "r²SCAN+rVV10", "starting_structure": "a guess, made by putting other elements into another crystal's structure, and relaxing or resizing it with learned potentials"}, "ground_state": {"method": "r²SCAN+rVV10", "program": "dft", "energy_above_hull_meV_per_atom": 14, "band_gap_eV": 0.63, "magnetic_order": "none"}, "notes_on_the_results": {"notes": ["Spin–orbit coupling doesn't change the gap in r²SCAN on this structure, and so is taken not to change HSE06's.", "The remaining notes are on the crystal's structure and ground state.", "The crystal lies 14 meV per atom above another structure of this formula, one built by analogy with a form of In₂S₃, in space group I4_1/amd.", "Another structure of this formula, a measured one (COD 2106380) in space group P6_1, lies 10 meV per atom below the crystal."]}, "run_times": {"this_property": ["HSE06 single point with band energies (5 atoms, 135 k-points, bands at 2 k-points): 29 s on 16 vCPUs (AMD EPYC).", "r²SCAN single point, 2 runs (5 atoms): 4 s (64 k-points) and 12 s (243 k-points) on 4 vCPUs.", "r²SCAN single point with band energies, 2 runs (5 atoms, 144 k-points): 8 s (bands at 8 k-points) and 21 s (bands at 163 k-points) on 4 vCPUs.", "r²SCAN+SOC single point with band energies (5 atoms, 120 k-points, with a search for the band edges over many further k-points): 13 s on 16 vCPUs (AMD EPYC).", "Together these used 14 vCPU-minutes.", "Of these, the runs added for a study of the band edges with spin–orbit coupling (methods run: r²SCAN, r²SCAN+SOC) used 6.5 vCPU-minutes.", "A calculation may also rest on runs that weren't added for it."]}}